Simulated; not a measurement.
{"material": "amorphous SiO₂/largely crystalline HfO₂ with an oxide layer of 50% Sn and 50% Sr", "family": "dipole layers between amorphous silica and largely crystalline hafnia", "design": {"dopant": "Sr", "codopant": "Sn", "share": 50}, "added_cations_1e14_per_cm2": {"Sn": 3.63, "Sr": 3.63}, "method": "Learned potentials made this structure. NEP89 quenched the two films, and PET-MAD relaxed them, and then, with every mass set to 25 u, melted the middle of the stack at 5000 K, held it at 3200 K for 4.5 ps, cooled it to 1400 K in 9 ps and then to 100 K, and relaxed it. r²SCAN at 500 eV (PAW, Γ point, dipole correction) then relaxed it for up to 12 steps, towards 0.12 eV/Å. Atoms tagged 0 stayed where the potentials put them, and those tagged 2 moved as one body. The undoped stacks' and crystalline oxides' values were calculated beforehand in the DFT code, with the same PAW files. A threshold shift is the vacuum step of a blank, which is the same stack with a layer of HfO₂, less this stack's.", "check_against_measurements": "This method missed its check: for six elements, differences between mean shifts were 0.32 V off, where 0.25 was allowed and predicting no change gives 0.44. That supports a large change's direction, and not its size. The other quantities are unchecked. No measured shift was compared for Sn. Measured with Sr alone, in other stacks: the most negative of five caps of unknown dose (Kirsch et al., Applied Physics Letters, 2008), whose shifts were 0.25 to 0.6 V in size (Sivasubramani et al., VLSI Symposium 2007).", "limits": "There is no silicon channel, gate metal or fixed charge, and the layer was put at the interface by hand. The potentials have no explicit long-range electrostatics. PET-MAD's energies favour large dipoles more than r²SCAN's do, so it probably exaggerates differences between layers. The slab's free faces can set its gap. The melt's height is fixed by an assumed volume for each oxide, which the added thickness mostly repeats.", "note": "This is one small glass. Its step scatters from glass to glass by 0.6 to 1.2 V, depending on the layer, so only the mean of many is a prediction. A state's shares are as the DFT code divides it among the atoms, and another division would give other shares.", "zero_of_the_shifts": "The blank only adds HfO₂ to HfO₂, which should shift nothing, yet its vacuum step lies 0.26 ± 0.05 V from that of the stack with no layer, for an unknown cause. So the zero of these shifts is unsure by about that much, and those from the blank were mostly more negative than the measured ones.", "threshold_shift_of_all_cells_V": {"mean": -0.624, "standard_error": 0.077, "cells": 123, "mean_from_the_stack_with_no_layer": -0.378}, "r2SCAN": {"vacuum_step_hafnia_less_silica_eV": 0.381, "slab_gap_eV": 2.435, "highest_filled_state_shares": {"Si": 0.0, "O": 0.95, "Hf": 0.05, "Sn": 0.0, "Sr": 0.0}, "lowest_empty_state_shares": {"Si": 0.03, "O": 0.57, "Hf": 0.11, "Sn": 0.25, "Sr": 0.04}, "threshold_shift_V": -2.233, "largest_force_left_eV_per_angstrom": 0.385, "dopants": {"Sn": {"effective_coordination_number": 5.21, "oxygen_bond_angstrom": 2.051, "share_of_its_oxygens_on_Si": 0.28, "share_of_its_oxygens_on_Hf": 0.67}, "Sr": {"effective_coordination_number": 5.37, "oxygen_bond_angstrom": 2.53, "share_of_its_oxygens_on_Si": 0.53, "share_of_its_oxygens_on_Hf": 0.47}}, "Si_O_Si_bridges": 44, "oxygens_on_one_Si": 8, "O_O_bonds": 0}, "structure_from_the_learned_potentials": {"cell_angstrom": [10.5, 10.5, 29.0], "elements": "Si Si Si O O O O O Si O O O O O O O O O Si O Si O O O Si O O O O O Si O Si O O Si Si O Si Si Si O O O Si O O O Si O O Si O Si Si O O O O O O O O Si O O O Si Si O Si Si Hf O O Hf Hf O Hf O O O O O O Hf O Hf O Hf Hf O O Hf Hf O O O O Hf O O Hf O O O O Hf Hf Hf O Hf O O O O O Hf O O O O O Hf O Hf Hf O Hf O O O Hf O Hf O O O O O Hf O O O Sn O O O Sr O Sr Sn O O Sn Sr O O Sn O O Sr O O", "tags": "10100011001001011011010010101011010110001111011001101101000110010101100012212221222112122222121212221112112111221111212111212122111122222121112111111111111111111111", "positions_angstrom": [[3.198, 8.161, 12.576], [5.356, 6.507, 5.792], [5.557, 1.544, 9.121], [4.18, 5.397, 5.631], [1.628, 4.806, 5.559], [1.114, 8.47, 7.726], [5.106, 2.373, 10.45], [6.612, 6.01, 11.556], [8.049, 5.33, 6.004], [6.78, 2.412, 8.456], [9.153, 1.572, 13.152], [6.089, 2.103, 5.94], [2.906, 4.525, 7.855], [6.998, 1.293, 15.22], [0.042, 10.028, 5.927], [8.968, 3.355, 11.453], [4.331, 7.092, 11.993], [6.75, 5.894, 5.198], [3.22, 5.542, 9.092], [5.43, 0.473, 12.243], [1.043, 8.726, 6.134], [5.515, 7.804, 9.739], [2.514, 9.02, 5.574], [9.442, 9.755, 8.26], [0.615, 1.712, 9.449], [4.476, 9.098, 7.478], [2.956, 9.34, 11.476], [7.927, 3.803, 6.512], [0.906, 0.067, 12.555], [8.487, 1.21, 6.709], [10.0, 4.226, 10.593], [1.885, 0.917, 10.1], [0.017, 8.71, 8.884], [0.091, 5.328, 11.67], [3.513, 2.834, 5.918], [1.593, 10.17, 11.16], [8.936, 1.742, 11.535], [0.571, 7.324, 5.473], [4.574, 1.642, 6.291], [4.758, 7.742, 8.312], [5.185, 2.101, 12.068], [9.906, 1.153, 10.393], [5.927, 0.026, 9.64], [7.538, 1.149, 11.143], [0.358, 5.767, 5.912], [0.605, 3.313, 9.812], [0.633, 9.14, 10.306], [5.62, 6.753, 7.374], [9.351, 6.058, 8.438], [2.105, 5.578, 10.267], [9.029, 4.967, 9.551], [4.083, 9.208, 5.897], [4.609, 5.345, 9.933], [2.799, 3.244, 13.611], [9.804, 0.37, 7.131], [9.646, 7.395, 9.3], [4.896, 7.964, 5.172], [0.142, 5.61, 7.533], [4.504, 1.344, 7.896], [7.151, 9.078, 11.798], [3.738, 3.754, 14.843], [0.369, 1.413, 7.836], [4.37, 0.25, 5.473], [5.351, 6.552, 10.783], [9.456, 5.36, 5.177], [1.837, 7.176, 12.499], [3.315, 7.041, 8.478], [1.694, 5.703, 11.826], [6.533, 10.373, 11.147], [8.207, 6.273, 7.324], [3.06, 4.377, 6.232], [7.349, 2.369, 6.92], [6.007, 7.946, 18.307], [9.865, 5.175, 23.771], [6.368, 7.982, 23.826], [8.142, 5.852, 19.564], [1.118, 9.133, 23.396], [9.867, 10.424, 23.772], [8.116, 3.882, 23.4], [0.742, 8.661, 18.748], [1.117, 7.663, 22.005], [1.115, 5.138, 21.813], [2.866, 5.175, 23.767], [7.803, 2.121, 17.783], [4.508, 3.104, 17.678], [2.867, 1.299, 22.297], [1.361, 5.817, 18.015], [8.119, 9.132, 23.4], [6.364, 2.732, 23.827], [6.366, 1.296, 22.302], [1.116, 3.883, 23.395], [8.114, 2.411, 22.014], [6.245, 2.996, 12.945], [2.868, 6.549, 22.297], [8.013, 2.51, 19.658], [4.625, 10.388, 21.814], [9.405, 9.988, 17.738], [2.868, 7.985, 23.822], [4.622, 5.139, 21.815], [4.617, 3.882, 23.397], [5.218, 8.625, 16.456], [9.518, 9.964, 15.177], [2.631, 7.375, 18.567], [8.117, 7.662, 22.011], [6.676, 4.16, 19.57], [3.633, 0.438, 17.794], [8.116, 5.135, 21.817], [0.987, 4.795, 19.65], [0.332, 8.871, 16.646], [3.562, 9.751, 16.086], [4.619, 7.663, 22.009], [9.864, 1.296, 22.3], [2.292, 8.214, 16.692], [9.473, 1.019, 20.07], [3.132, 1.147, 20.177], [4.211, 8.627, 19.254], [8.116, 10.386, 21.817], [8.249, 6.197, 15.755], [6.366, 5.173, 23.774], [6.324, 1.39, 20.217], [1.121, 3.049, 18.194], [2.684, 6.338, 20.245], [1.115, 10.388, 21.813], [8.467, 0.802, 16.562], [9.87, 7.984, 23.823], [4.815, 0.032, 19.616], [4.62, 9.133, 23.398], [1.114, 2.412, 22.006], [9.545, 9.432, 19.646], [7.263, 7.087, 14.358], [6.355, 9.884, 18.491], [10.006, 6.383, 20.206], [6.368, 6.546, 22.301], [4.617, 2.413, 22.008], [9.866, 6.547, 22.299], [6.367, 10.423, 23.776], [2.868, 10.425, 23.766], [6.224, 6.586, 20.13], [2.865, 2.735, 23.821], [8.159, 8.087, 19.26], [4.793, 4.968, 19.629], [4.431, 6.308, 18.172], [9.867, 2.734, 23.824], [9.377, 4.107, 19.383], [0.324, 0.829, 14.323], [1.436, 2.58, 14.154], [9.92, 7.192, 16.019], [7.426, 6.296, 17.58], [5.43, 5.436, 13.72], [4.402, 0.864, 15.183], [0.725, 4.199, 16.145], [5.149, 2.557, 15.882], [1.513, 10.385, 15.664], [9.029, 4.625, 14.713], [7.96, 2.934, 14.354], [6.197, 9.457, 14.212], [6.545, 3.977, 15.446], [2.427, 4.656, 12.817], [2.871, 2.26, 18.573], [3.681, 8.686, 14.006], [9.655, 2.112, 15.617], [8.563, 7.205, 12.064], [3.023, 3.923, 19.762], [3.666, 2.375, 12.577]]}, "structure_after_r2SCAN": {"cell_angstrom": [10.5, 10.5, 29.0], "elements": "Si Si Si O O O O O Si O O O O O O O O O Si O Si O O O Si O O O O O Si O Si O O Si Si O Si Si Si O O O Si O O O Si O O Si O Si Si O O O O O O O O Si O O O Si Si O Si Si Hf O O Hf Hf O Hf O O O O O O Hf O Hf O Hf Hf O O Hf Hf O O O O Hf O O Hf O O O O Hf Hf Hf O Hf O O O O O Hf O O O O O Hf O Hf Hf O Hf O O O Hf O Hf O O O O O Hf O O O Sn O O O Sr O Sr Sn O O Sn Sr O O Sn O O Sr O O", "tags": "10100011001001011011010010101011010110001111011001101101000110010101100012212221222112122222121212221112112111221111212111212122111122222121112111111111111111111111", "positions_angstrom": [[3.1, 8.018, 12.45], [5.356, 6.507, 5.792], [5.587, 1.464, 9.088], [4.18, 5.397, 5.631], [1.628, 4.806, 5.559], [1.114, 8.47, 7.726], [5.005, 2.22, 10.387], [6.595, 5.88, 11.523], [8.049, 5.33, 6.004], [6.78, 2.412, 8.456], [9.16, 1.481, 12.998], [6.089, 2.103, 5.94], [2.906, 4.525, 7.855], [7.035, 0.781, 14.713], [0.042, 10.028, 5.927], [8.837, 3.232, 11.284], [4.316, 6.997, 11.984], [6.75, 5.894, 5.198], [3.208, 5.535, 9.089], [5.355, 0.247, 12.089], [1.043, 8.726, 6.134], [5.498, 7.758, 9.745], [2.514, 9.02, 5.574], [9.442, 9.755, 8.26], [0.64, 1.665, 9.439], [4.476, 9.098, 7.478], [2.943, 9.166, 11.309], [7.927, 3.803, 6.512], [0.968, -0.045, 12.499], [8.487, 1.21, 6.709], [9.936, 4.128, 10.556], [1.913, 0.858, 10.055], [0.017, 8.71, 8.884], [0.056, 5.149, 11.686], [3.513, 2.834, 5.918], [1.627, 10.101, 11.101], [8.894, 1.625, 11.409], [0.571, 7.324, 5.473], [4.574, 1.642, 6.291], [4.758, 7.742, 8.312], [5.045, 1.858, 11.976], [9.919, 1.057, 10.32], [5.974, -0.074, 9.517], [7.518, 0.972, 11.066], [0.358, 5.767, 5.912], [0.593, 3.252, 9.816], [0.62, 9.107, 10.29], [5.62, 6.753, 7.374], [9.351, 6.058, 8.438], [2.072, 5.503, 10.238], [9.031, 4.941, 9.517], [4.083, 9.208, 5.897], [4.592, 5.304, 9.908], [2.717, 2.973, 13.564], [9.804, 0.37, 7.131], [9.65, 7.39, 9.277], [4.896, 7.964, 5.172], [0.142, 5.61, 7.533], [4.504, 1.344, 7.896], [7.129, 8.891, 11.712], [3.659, 3.379, 14.8], [0.369, 1.413, 7.836], [4.37, 0.25, 5.473], [5.356, 6.485, 10.775], [9.456, 5.36, 5.177], [1.79, 6.994, 12.451], [3.315, 7.041, 8.478], [1.662, 5.513, 11.802], [6.526, 10.188, 11.049], [8.207, 6.273, 7.324], [3.06, 4.377, 6.232], [7.349, 2.369, 6.92], [5.426, 7.394, 18.062], [9.16, 4.595, 23.422], [5.663, 7.402, 23.477], [7.472, 5.233, 19.25], [0.413, 8.553, 23.046], [9.162, 9.845, 23.423], [7.41, 3.303, 23.05], [0.142, 8.219, 18.352], [0.412, 7.083, 21.655], [0.41, 4.559, 21.464], [2.16, 4.596, 23.417], [6.739, 1.549, 17.275], [3.902, 2.831, 17.624], [2.162, 0.72, 21.947], [0.686, 5.338, 17.702], [7.413, 8.552, 23.05], [5.658, 2.153, 23.478], [5.66, 0.716, 21.952], [0.411, 3.303, 23.045], [7.409, 1.832, 21.664], [6.116, 2.793, 12.766], [2.162, 5.969, 21.947], [7.196, 1.938, 19.24], [3.92, 9.809, 21.465], [8.699, 9.353, 17.244], [2.162, 7.406, 23.473], [3.917, 4.56, 21.466], [3.912, 3.303, 23.048], [4.835, 8.187, 16.224], [9.349, 9.708, 14.846], [2.01, 6.864, 18.219], [7.412, 7.082, 21.661], [5.996, 3.612, 19.216], [3.227, 0.107, 17.555], [7.41, 4.556, 21.467], [0.295, 4.253, 19.318], [-0.063, 8.513, 16.285], [3.245, 9.394, 15.886], [3.914, 7.084, 21.659], [9.159, 0.717, 21.95], [1.872, 7.836, 16.352], [8.647, 0.441, 19.488], [2.344, 0.531, 19.851], [3.516, 8.108, 18.875], [7.411, 9.807, 21.468], [7.888, 5.781, 15.58], [5.661, 4.593, 23.424], [5.574, 0.91, 19.872], [0.534, 2.563, 17.826], [2.043, 5.811, 19.884], [0.41, 9.808, 21.463], [8.195, 0.514, 16.296], [9.164, 7.405, 23.473], [4.12, -0.54, 19.369], [3.915, 8.553, 23.048], [0.409, 1.832, 21.656], [8.851, 8.878, 19.187], [6.904, 6.756, 14.27], [5.775, 9.244, 18.525], [9.339, 5.754, 19.856], [5.663, 5.967, 21.951], [3.912, 1.834, 21.658], [9.161, 5.968, 21.949], [5.662, 9.843, 23.426], [2.163, 9.846, 23.416], [5.531, 6.006, 19.775], [2.159, 2.155, 23.471], [7.551, 7.456, 18.912], [4.065, 4.413, 19.258], [3.76, 5.775, 17.797], [9.162, 2.155, 23.475], [8.658, 3.487, 18.963], [0.17, 0.644, 14.207], [1.289, 2.383, 14.014], [9.546, 6.834, 15.616], [6.871, 5.728, 17.27], [5.175, 5.078, 13.633], [4.374, 0.541, 15.216], [0.405, 3.91, 15.832], [5.017, 2.194, 16.102], [1.247, 10.172, 15.575], [8.706, 4.327, 14.387], [7.703, 2.604, 14.128], [5.946, 9.156, 14.092], [6.352, 3.542, 15.362], [2.436, 4.438, 12.754], [2.245, 1.772, 18.338], [3.432, 8.639, 13.872], [9.424, 1.861, 15.524], [8.485, 7.023, 12.292], [2.284, 3.383, 19.556], [3.526, 2.077, 12.494]]}, "run_times": ["melt and quench of 2 cells with the learned potential PET-MAD, 64 runs (164 atoms): 2,154 to 6,388 s each on 4 vCPUs (AMD EPYC, Intel Xeon).", "r²SCAN relaxation, 127 runs (164 atoms): 113 to 1,072 s each on 16 vCPUs (AMD EPYC, Intel Xeon).", "HSE06 single point, 3 runs (164 atoms): 432 to 1,224 s each on 16 vCPUs (AMD EPYC, Intel Xeon)."]}